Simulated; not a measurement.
{"formula": "Sr2Ca2CuCo3O12", "space_group": "Pm", "property": "relaxed structure and formation energy", "method": {"name": "r²SCAN+U (U = 2.3 eV on Co)", "program": "dft", "known_error": "On oxides and halides with a U in our tests, it missed measured formation enthalpies by 0.03 eV per atom and volumes by 1% on average. Its competing phases and elements may have used any of our builds. Put on one zero, their energies agreed within 0.13 meV per atom in nine of ten, but about one magnetic run in fifty ended in another state."}, "notes": ["DFT took every step of the relaxation. No distortion of lower symmetry was looked for, except any that an order of spins or orbitals brings, so the crystal may be unstable against one.", "The hull is built from a list of measured and predicted phases of these elements, in the same method. Most of those were relaxed by a learned potential and then loosely by DFT, which in a few left the potential's cell as it was.", "The energies of the metals with a U, and of O₂, F₂ and Cl₂, each have a shift that is fitted to measured formation enthalpies.", "The states at the Fermi level are averaged over about 0.1 eV.", "A label such as Sr1 counts that element's sites, in the structure's order.", "r²SCAN binds monovalent Cu in oxides too weakly against divalent Cu and the metal, by about 0.1 eV for each Cu atom in our test against measurement. So it makes Cu₂O unstable against CuO and Cu, though the real one is stable.", "r²SCAN+U can choose the wrong magnetic order, or give one to a crystal that really has none."], "caution": "Some of these results are doubtful; see the notes after them.", "structure": {"cell": {"a": 7.514, "b": 7.665, "c": 7.567, "beta": 89.89}, "sites": [["Sr", "1a", 0, 0, 0], ["Sr", "1a", -0.0052, 0, 0.5052], ["Sr", "1b", 0.013, 0.5, 0.4958], ["Sr", "1b", 0.5098, 0.5, 0.9872], ["Ca", "1a", 0.4926, 0, 0.5072], ["Ca", "1a", 0.4913, 0, 0.9974], ["Ca", "1b", 0.0195, 0.5, 0.9871], ["Ca", "1b", 0.51, 0.5, 0.481], ["Cu", "2c", 0.2557, 0.2502, 0.7456], ["Co", "2c", 0.2556, 0.2497, 0.2461], ["Co", "2c", 0.7509, 0.2507, 0.7462], ["Co", "2c", 0.7523, 0.2502, 0.2444], ["O", "1a", 0.2862, 0, 0.2597], ["O", "1a", 0.2495, 0, 0.731], ["O", "1a", 0.76, 0, 0.7823], ["O", "1a", 0.7292, 0, 0.2016], ["O", "1b", 0.2289, 0.5, 0.2284], ["O", "1b", 0.2609, 0.5, 0.759], ["O", "1b", 0.7618, 0.5, 0.2881], ["O", "1b", 0.728, 0.5, 0.7033], ["O", "2c", 0.2377, 0.2373, 0.0064], ["O", "2c", 0.2821, 0.2662, 0.4861], ["O", "2c", 0.5165, 0.2694, 0.2248], ["O", "2c", 0.5112, 0.2307, 0.7764], ["O", "2c", 0.7226, 0.2107, 0.4965], ["O", "2c", 0.784, 0.2945, -0.004], ["O", "2c", 0.9943, 0.2607, 0.7276], ["O", "2c", 0.9906, 0.2311, 0.2669]], "relaxed_in": "r²SCAN+U (U = 2.3 eV on Co)", "before_relaxation": {"source": "a calculated one from the Materials Project", "space_group": "Pm", "cell": {"a": 7.677, "b": 7.72, "c": 7.684, "beta": 90.24}, "sites": [["Sr", "1a", 0, 0, 0], ["Sr", "1a", 0.0002, 0, 0.5009], ["Sr", "1b", 0.0001, 0.5, 0.5012], ["Sr", "1b", 0.4988, 0.5, 0.9994], ["Ca", "1a", 0.4983, 0, 0.5026], ["Ca", "1a", 0.4982, 0, 0.998], ["Ca", "1b", 0.0007, 0.5, 0.9989], ["Ca", "1b", 0.4982, 0.5, 0.5018], ["Cu", "2c", 0.2495, 0.25, 0.7504], ["Co", "2c", 0.2512, 0.25, 0.2503], ["Co", "2c", 0.7473, 0.2501, 0.7504], ["Co", "2c", 0.7481, 0.2501, 0.2503], ["O", "1a", 0.2592, 0, 0.2504], ["O", "1a", 0.2628, 0, 0.7507], ["O", "1a", 0.7433, 0, 0.7504], ["O", "1a", 0.7451, 0, 0.2502], ["O", "1b", 0.2519, 0.5, 0.2506], ["O", "1b", 0.2523, 0.5, 0.75], ["O", "1b", 0.7467, 0.5, 0.2508], ["O", "1b", 0.7466, 0.5, 0.75], ["O", "2c", 0.2511, 0.2498, 0.0063], ["O", "2c", 0.2574, 0.2501, 0.4945], ["O", "2c", 0.5025, 0.248, 0.2524], ["O", "2c", 0.5047, 0.2474, 0.7474], ["O", "2c", 0.7427, 0.2498, 0.4977], ["O", "2c", 0.747, 0.2497, 0.0032], ["O", "2c", 0.9928, 0.2531, 0.7538], ["O", "2c", 0.9969, 0.2524, 0.2479]]}}, "values": {"formation_energy_eV_per_atom": -1.805, "energy_above_hull_meV_per_atom": 118, "band_gap_eV": 0.0, "states_at_fermi_level_per_eV_per_atom": 0.21, "unenhanced_sommerfeld_coefficient_mJ_per_K2_per_mol_of_atoms": 0.5, "density_g_per_cm3": 5.24, "volume_Å3_per_atom": 10.9, "magnetic_order": "ferromagnetic", "kind_of_order_is_decided_in_this_method": true, "net_moment_μB_per_formula_unit": 7.66, "dimensions_of_bonding": 3, "is_polar": true, "nearest_neighbours_Å": {"Co–O": 1.78, "Cu–O": 1.92, "Ca–O": 2.35, "Sr–O": 2.44}, "neighbours": {"Sr1 and Sr2": "12 O at 2.44 to 3.05 Å [distorted SrO₁₂ cuboctahedron]", "Sr3": "10 O at 2.46 to 2.73 Å [2 more O at 3.11 Å]", "Sr4": "12 O at 2.52 to 2.96 Å [distorted SrO₁₂ cuboctahedron]", "Ca1 and Ca3": "12 O at 2.37 to 3.07 Å [distorted CaO₁₂ cuboctahedron]", "Ca2": "10 O at 2.37 to 2.72 Å [2 more O at 3.15 Å]", "Ca4": "10 O at 2.35 to 2.85 Å [2 more O at 3.04 Å]", "Cu": "6 O at 1.92 to 1.98 Å [CuO₆ octahedron, angles 87 to 93°]", "Co1, Co2 and Co3": "6 O at 1.78 to 2.00 Å [CoO₆ octahedron, angles 86 to 93°]", "O1": "2 Co at 1.93 Å (165° apart), 2 Ca at 2.43 and 2.51 Å and 2 Sr at 2.87 and 2.92 Å", "O2": "2 Cu at 1.92 Å (173° apart), 2 Ca at 2.49 and 2.72 Å and 2 Sr at 2.57 and 2.76 Å", "O3": "2 Co at 1.94 Å (163° apart), 2 Sr at 2.44 and 2.74 Å and 2 Ca at 2.59 and 2.90 Å", "O4 and O7": "2 Co at 1.94 to 1.95 Å (158 to 160° apart), 2 Ca (1 at 2.37 to 2.39 and 1 at 2.91 to 2.99 Å) and 2 Sr (1 at 2.46 to 2.54 and 1 at 2.96 to 3.05 Å)", "O5": "2 Co at 1.93 Å (166° apart), 2 Ca at 2.41 and 2.85 Å and 2 Sr at 2.59 and 2.79 Å", "O6": "2 Cu at 1.92 Å (174° apart), 2 Ca at 2.50 and 2.81 Å and 2 Sr at 2.55 and 2.73 Å", "O8 and O14": "2 Co at 1.92 to 1.95 Å (155 to 158° apart), 1 Ca at 2.35 to 2.37 Å and 2 Sr at 2.59 to 2.78 Å", "O9": "1 Co at 1.82 Å, 1 Cu at 1.98 Å (Co–O–Cu 170°), 2 Sr at 2.55 and 2.87 Å and 2 Ca at 2.60 and 2.63 Å", "O10": "1 Co at 1.83 Å, 1 Cu at 1.98 Å (Co–O–Cu 166°), 2 Ca at 2.48 and 2.59 Å and 2 Sr at 2.70 and 2.97 Å", "O11": "2 Co at 1.78 and 1.97 Å (167° apart), 1 Sr at 2.52 Å and 2 Ca at 2.62 and 2.69 Å", "O12": "1 Co at 1.82 Å, 1 Cu at 1.94 Å (Co–O–Cu 163°), 2 Ca at 2.44 and 2.70 Å and 1 Sr at 2.61 Å", "O13": "2 Co at 1.93 and 1.94 Å (158° apart), 2 Ca at 2.37 and 2.74 Å and 1 Sr at 2.61 Å", "O15": "1 Co at 1.84 Å, 1 Cu at 1.97 Å (Co–O–Cu 170°), 3 Sr (1 at 2.54, 1 at 2.61 and 1 at 2.87 Å) and 1 Ca at 2.69 Å", "O16": "2 Co at 1.80 and 2.00 Å (167° apart), 3 Sr (1 at 2.53, 1 at 2.69 and 1 at 2.70 Å) and 1 Ca at 2.96 Å"}, "shortest_distances_of_other_pairs_Å": {"Ca–Cu": 3.18, "Ca–Co": 3.19, "Sr–Co": 3.2, "Sr–Cu": 3.25, "Sr–Ca": 3.68, "Ca–Ca": 3.71, "Cu–Co": 3.72, "Co–Co": 3.73, "Sr–Sr": 3.74, "Cu–Cu": 3.83}, "lowest_mixture_of_other_formulas": [{"formula": "CaCo2O4", "space_group": "Pmmn", "share_of_atoms": 0.525, "formation_energy_eV_per_atom": -1.879, "structure_is_from": "the Materials Project"}, {"formula": "SrO2", "space_group": "C2/c", "share_of_atoms": 0.3, "formation_energy_eV_per_atom": -2.196, "structure_is_from": "OQMD"}, {"formula": "CaCu2O4", "space_group": "I4_1/a", "share_of_atoms": 0.175, "formation_energy_eV_per_atom": -1.586, "structure_is_from": "the Materials Project"}], "energy_above_that_mixture_meV_per_atom": 118}, "notes_on_the_results": {"notes": ["The crystal's relaxation moved far from the starting structure.", "Through its 10 to 12 O, each Sr shares faces with 0 to 4 Sr, 2 to 5 Ca, 2 Cu and 2 to 6 Co, edges with 0 to 1 Ca and 0 to 4 Co, and corners with 0 to 8 Sr and 2 to 12 Ca. Through its 10 to 12 O, each Ca shares faces with 2 to 6 Sr, 0 to 4 Ca, 0 to 2 Cu and 2 to 6 Co, edges with 0 to 2 Sr, 0 to 2 Cu and 0 to 4 Co, and corners with 4 to 10 Sr and 0 to 6 Ca. Through its 6 O, Cu shares faces with 4 Sr and 3 Ca, an edge with 1 Ca, and corners with 2 Cu (Cu–O–Cu 173 to 174°) and 4 Co. Through its 6 O, Co1 shares faces with 4 Sr and 4 Ca, and corners with 2 Cu and 4 Co (Co–O–Co 165 to 167°). Through its 6 O, Co2 shares faces with 3 Sr and 2 Ca, edges with 1 Sr and 2 Ca, and corners with 2 Cu and 4 Co (Co–O–Co 155 to 163°). Through its 6 O, Co3 shares faces with 3 Sr and 3 Ca, edges with 1 Sr and 1 Ca, and corners with 6 Co (Co–O–Co 155 to 167°).", "Started from a learned potential's guess instead, DFT ends with 24 of the 40 atoms over 0.15 Å from the places that are given, by up to 0.73 Å for O, and with other spins. That is 69 meV lower for all 40 atoms together, though on another k-mesh.", "The formation energy is relative to fcc Sr (ferromagnetic in r²SCAN, unlike the real metal; the moments lower that metal by about 8 meV per Sr atom), fcc Ca, fcc Cu, Co's fitted energy and O₂'s fitted energy.", "The SrO₂ in the mixture lies 9 meV per atom below a measured form, which is in space group I4/mmm (COD 1010114).", "No other structure of this formula was found to lie lower.", "Occupations of the d shells' natural orbitals, out of 1 for each spin, with U = 2.3 eV on Co: Co1, majority 1.00 × 3, 0.91, 0.82 and minority 0.99, 0.47, 0.27, 0.25, 0.24; Co2, majority 1.00 × 3, 0.84, 0.81 and minority 0.99, 0.49, 0.30, 0.27, 0.26; Co3, majority 1.00 × 3, 0.84, 0.78 and minority 0.99, 0.44, 0.31 × 2, 0.28.", "The electrons with a U may settle in several states, and this is the lowest that a search found in this cell.", "The crystal comes out as a metal with its U, which suits insulators: a U favours moments, and an order of charges or orbitals that would open a gap can be missed."]}, "run_times": {"relaxation_and_ground_state": ["The learned potential PET-OMat, first guess at the structure, which DFT may not use (40 atoms): 16 s on 4 vCPUs (AMD EPYC).", "r²SCAN+U single point, 119 runs: from 12 s (40 atoms, 16 k-points, spin-polarised, light settings) to 8.7 min (80 atoms, 100 k-points, spin-polarised) on 16 vCPUs, summing to 3.3 h.", "r²SCAN+U search for the lowest filling of the orbitals, 3 runs (spin-polarised, light settings): from 64 s (80 atoms, 4 k-points) to 16 min (40 atoms, 8 k-points) on 16 vCPUs, summing to 29 min.", "r²SCAN+U search for the lowest filling of the orbitals (40 atoms, 8 k-points, spin-polarised, light settings): 3.9 min on 4 vCPUs (Intel Xeon).", "r²SCAN+U relaxation, 14 runs: from 73 s (40 atoms, 36 k-points, spin-polarised, 9 steps) to 16 min (80 atoms, 120 k-points, spin-polarised, 6 steps) on 16 vCPUs, summing to 1.8 h.", "r²SCAN+U single point with band energies (40 atoms, 200 k-points, bands at 180 k-points, spin-polarised): 8.2 min on 16 vCPUs (Intel Xeon).", "Together these used 93 vCPU-hours."]}}